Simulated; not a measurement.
{"formula": "C12H10HgSe2", "space_group": "P2_1/c", "property": "spin–orbit splittings at the band edges", "method": {"name": "r²SCAN with spin–orbit coupling", "program": "dft", "known_error": "In our tests on 11 semiconductors with no atom heavier than tellurium, r²SCAN's split-off energies were typically 5% under the measured ones (in Carrier and Wei, arXiv:cond-mat/0403409), while its gaps are usually too narrow, and its spin splittings have had only one test against measurement (Sakano et al., arXiv:1205.3005)."}, "notes": ["The bands, and so the gap, were made self-consistent with spin–orbit coupling, with no atom moved.", "The crystal has an inversion, which with time reversal keeps every level twofold, so no band's spins are split.", "Coordinates of k are in the reciprocal axes of the conventional cell.", "The remaining notes are on the crystal's structure and ground state.", "In a crystal of molecules, the gap in r²SCAN+rVV10 was typically 35 to 45% narrower than by G₀W₀ in our tests."], "values": {"r²SCAN_gap_without_the_coupling_eV": 2.33, "r²SCAN_gap_with_the_coupling_eV": 2.33, "valence_top_at": "zone-boundary point k = (0, 0.5, 0.5)", "conduction_bottom_at": "near k = (0.45, 0.01, 0.05)", "valence_spin_splitting_meV": 0, "valence_spin_splitting_coefficient_α_eV_Å": 0, "conduction_spin_splitting_meV": 0, "conduction_spin_splitting_coefficient_α_eV_Å": 0}, "structure": {"cell": {"a": 14.666, "b": 5.512, "c": 7.261, "beta": 103.18}, "sites": [["Hg", "2a", 0, 0, 0], ["C", "4e", 0.2215, 0.0106, 0.3061], ["C", "4e", 0.2544, 0.6906, 0.7249], ["C", "4e", 0.2823, 0.1997, 0.3786], ["C", "4e", 0.3476, 0.7012, 0.7135], ["C", "4e", 0.376, 0.1851, 0.3699], ["C", "4e", 0.4088, 0.5143, 0.7873], ["H", "4e", 0.2074, 0.6611, 0.1716], ["H", "4e", 0.2572, 0.1442, 0.9431], ["H", "4e", 0.3717, 0.6429, 0.1469], ["H", "4e", 0.4231, 0.1687, 0.9292], ["H", "4e", 0.4819, 0.5247, 0.7812], ["Se", "4e", 0.0945, 0.0199, 0.3356]], "relaxed_in": "r²SCAN+rVV10", "starting_structure": "a measured one from the Crystallography Open Database"}, "ground_state": {"method": "r²SCAN+rVV10", "program": "dft", "energy_above_hull_meV_per_atom": 177, "magnetic_order": "none"}, "notes_on_the_results": {"notes": ["Without the coupling, neither edge is a threefold level that lies clear of the other bands, so no split-off energy is given."]}, "run_times": {"this_property": ["r²SCAN single point, 2 runs (50 atoms): 8 s (18 k-points) and 9 s (64 k-points) on 16 vCPUs.", "r²SCAN single point with band energies, 2 runs (50 atoms, 18 k-points): 13 s (bands at 57 k-points) and 19 s (bands at 36 k-points) on 16 vCPUs.", "r²SCAN+SOC single point with band energies (50 atoms, 18 k-points, with a search for the band edges over many further k-points): 44 s on 16 vCPUs (Intel Xeon).", "Together these used 25 vCPU-minutes."]}}